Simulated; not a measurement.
{"formula": "CuC4ONH7Cl", "space_group": "C2/m", "property": "band gap", "method": {"name": "HSE06, without phonons or spin–orbit coupling, but for the values that name the coupling", "program": "dft"}, "notes": ["Coordinates of k are in the reciprocal axes of the conventional cell.", "The remaining notes are on the crystal's structure and ground state.", "r²SCAN binds monovalent Cu in halides too weakly against divalent Cu and the metal, by 0.3 to 0.5 eV for each Cu atom in our tests against measurement. So it makes the real CuCl, CuBr and CuI unstable, and halides with less Cu too stable."], "structure": {"cell": {"a": 11.494, "b": 8.53, "c": 8.085, "beta": 130.55}, "sites": [["N", "4i", 0.0831, 0, 0.7338], ["H", "4i", 0.3261, 0, 0.9474], ["H", "8j", 0.0718, 0.2435, 0.6993], ["H", "8j", 0.1738, 0.1485, 0.6328], ["H", "8j", 0.2432, 0.104, 0.0403], ["Cu", "4i", 0.0883, 0, 0.2454], ["C", "4i", 0.2342, 0, 0.9545], ["C", "4i", 0.2898, 0, 0.4607], ["C", "8j", 0.0719, 0.1414, 0.6182], ["O", "4i", 0.4201, 0, 0.5943], ["Cl", "4g", 0, 0.2106, 0]], "relaxed_in": "r²SCAN+rVV10", "starting_structure": "a measured one from the Crystallography Open Database"}, "values": {"band_gap_eV": 4.14, "gap_type": "indirect", "valence_top_at": "Γ", "conduction_bottom_at": "zone-boundary point k = (1, 0, 0)", "least_direct_gap_eV": 4.2, "least_direct_gap_at": "zone-boundary point k = (1, 0, 0)", "band_gap_with_spin_orbit_eV": 4.13}, "ground_state": {"method": "r²SCAN+rVV10", "program": "dft", "energy_above_hull_meV_per_atom": 221, "band_gap_eV": 2.91, "magnetic_order": "none"}, "notes_on_the_results": {"notes": ["The gap with spin–orbit coupling is HSE06's, less the 0.01 eV that the coupling takes from the gap in r²SCAN on this structure.", "The remaining notes are on the crystal's structure and ground state.", "Its volume ends 5% smaller than in the measured structure from which it began. The calculation leaves out thermal and zero-point expansion."], "on_the_method": {"known_error": "In our tests on crystals other than halides to which it gave 4 to 6 eV, HSE06 missed 14 measured band gaps by 0.4 eV on average, nearly always too narrow, and 28 edges of absorption by as much, either way."}}, "run_times": {"this_property": ["HSE06 single point with band energies (30 atoms, 32 k-points, bands at 1 k-point): 30 s on 16 vCPUs (AMD EPYC).", "r²SCAN single point (30 atoms, 32 k-points): 13 s on 4 vCPUs (AMD EPYC).", "r²SCAN single point (30 atoms, 144 k-points): 13 s on 16 vCPUs (AMD EPYC).", "r²SCAN single point with band energies, 2 runs (30 atoms, 32 k-points): 8 s (bands at 19 k-points) and 12 s (bands at 76 k-points) on 16 vCPUs (AMD EPYC).", "r²SCAN+SOC single point with band energies (30 atoms, 32 k-points, with a search for the band edges over many further k-points): 20 s on 16 vCPUs (AMD EPYC).", "Together these used 23 vCPU-minutes.", "Of these, the runs added for a study of the band edges with spin–orbit coupling (methods run: r²SCAN, r²SCAN+SOC) used 15 vCPU-minutes.", "A calculation may also rest on runs that weren't added for it."]}}